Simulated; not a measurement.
{"formula": "Ba6Ge25", "space_group": "P4_132", "property": "sound speeds, the Debye temperature, and rough estimates of the thermal conductivity", "method": {"name": "Christoffel's equation for sound, starting from the crystal as relaxed in r²SCAN", "program": "dft", "run_in": "r²SCAN", "by_quantity": ["Debye temperature, longitudinal speed of sound, transverse speed of sound: r²SCAN, from the elastic constants"], "in_general": "The elastic constants, from strained cells in the ground state's own method, give the speeds and the Debye temperature. Cahill's model gives the conductivity of a glass, and Slack's formula a rough one for the crystal, with no scattering calculated and the anharmonicity guessed from Poisson's ratio. In our test on 51 measured crystals, with r²SCAN's elastic constants, Slack's was typically off by a factor of 2.6, either way. The ground state's own program gives the stresses. Our own scripts fit the elastic constants to them, and apply the published formulas."}, "caution": "Some of these results are doubtful; see the notes after them.", "values": {"longitudinal_sound_speed_of_a_polycrystal_in_km/s": 3.72, "shear_sound_speed_of_a_polycrystal_in_km/s": 2.09, "Debye_mean_of_the_sound_speeds_in_km/s": 2.33, "highest_sound_speed_in_any_direction_in_km/s": 3.75, "lowest_sound_speed_in_any_direction_in_km/s": 2.02, "acoustic_impedance_of_a_polycrystal_in_MRayl": 20.7, "Debye_temperature_from_the_elastic_constants_in_K": 236, "least_lattice_thermal_conductivity_at_300_K_by_Cahill's_model_in_W/(m_K)": 0.49, "lattice_thermal_conductivity_at_300_K_by_Slack's_formula_in_W/(m_K)": null}, "structure": {"cell": {"a": 14.646}, "sites": [["Ba", "4a", 0.375, 0.375, 0.375], ["Ba", "8c", 0.0588, 0.0588, 0.0588], ["Ba", "12d", 0.125, 0.1902, 0.4402], ["Ge", "8c", 0.2157, 0.2157, 0.2157], ["Ge", "8c", 0.8256, 0.8256, 0.8256], ["Ge", "12d", 0.125, 0.83, 0.08], ["Ge", "24e", -0.0013, 0.2948, 0.0419], ["Ge", "24e", 0.0107, 0.3747, 0.3159], ["Ge", "24e", 0.0829, 0.584, 0.6467]], "relaxed_in": "r²SCAN", "starting_structure": "a measured one from the Crystallography Open Database"}, "notes_on_the_results": {"notes": ["Sound, from the elastic constants by the DFT code's r²SCAN: in a polycrystal 3.72 km/s lengthwise and 2.09 in shear, from a bulk modulus of 44.4 GPa, a shear modulus of 24.5 GPa and a density of 5.58 g/cm³. Its acoustic impedance is 20.7 MRayl.", "The three waves' speeds in km/s are 3.66, 2.14 and 2.14 along a. Over all directions they range from 2.02 to 3.75.", "Debye temperature: 236 K, from a mean speed of 2.33 km/s, which is over the single crystal's directions and weights the slowest waves most.", "Cahill's model gives 0.49 W/(m K) at 300 K for the conductivity that its lattice would have as a glass, which is roughly the least that it could have.", "In r²SCAN it is a metal, whose electrons carry and scatter heat, so Slack's estimate is left out.", "A strain moves atoms by up to 0.18 Å, so a constant may depend on the strain's size."]}, "run_times": {"this_calculation": ["r²SCAN relaxation in a fixed cell for the elastic constants, 4 runs (124 atoms, 5×5×5 k-mesh): from 3.7 h (9 steps) to 5.3 h (11 steps) on 32 vCPUs, summing to 17 h.", "r²SCAN relaxation in a fixed cell for the elastic constants, 3 runs (124 atoms, 5×5×5 k-mesh): from 1.7 h (6 steps) to 5.1 h (7 steps) on 16 vCPUs (AMD EPYC), summing to 11 h.", "r²SCAN single point for the elastic constants (124 atoms, 5×5×5 k-mesh): 38 min on 16 vCPUs (Intel Xeon).", "Together these used 742 vCPU-hours."]}}